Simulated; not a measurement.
{"formula": "Al2SbAs", "space_group": "P-4m2", "property": "a dopant's or impurity's charge states, levels and formation energy", "of": {"defect": "interstitial Mn"}, "series": ["Guests between the atoms in Al2SbAs (P-4m2)", "Mn between the atoms in different crystals"], "results": {"r²SCAN+rVV10": {"method": {"name": "r²SCAN+rVV10 supercell at one k-point, searched from several starting structures in PBEsol, corrected for its size, and set against HSE06's band edges, with the energies of the states that are stable or nearly so from a larger supercell of 96 atoms at four k-points", "program": "VASP 6.6.1 for the supercells and the alignment of the band edges, and our DFT code for the host's permittivities, gap in HSE06 and competing phases, with our own scripts for the search, the relaxations and the size correction", "known_error": "As it's run here, against 10 measured levels of interstitials (all in Si or Ge), this method was 0.08 eV off on average, or 7% of the gap (18% at worst), where guessing mid-gap is 27% off. Any that it didn't find in the gap (2) count as at its edge. That passed our mark. The tests of the method as it's run here weren't blind: the calculation, and our rules for which values count, were refined after results on those cases had been seen, though nothing was fitted to them. Formation energies were checked only for 8 interstitial 3d metals in Si, and were 0.43 eV (16%) from measured ones on average, and mostly too low.", "formation_energies": "They are VASP's, all lowered by 0.03 eV, which is our DFT code's difference from it on single points at a charge of +2, each with its own elements. That is because VASP's PAW files here are lighter."}, "values": {"host_band_gap_in_HSE06_eV": 1.33, "stable_charges": [2, 1, 0], "further_charges_may_be_stable": true, "transition_levels": [{"charges": "+2/+1", "above_valence_band_eV": 0.75, "below_conduction_band_eV": 0.58}, {"charges": "+1/0", "above_valence_band_eV": null, "below_conduction_band_eV": null}], "formation_energy_with_fermi_level_at_valence_band_top_eV": {"+3": 1.09, "+2": 0.32, "+1": 1.07, "0": null}, "formation_energy_with_fermi_level_in_mid_gap_eV": 1.66, "growth_for_these_energies": {"favours_the_defect": "most", "chemical_potentials_from_elements_at_0_K_eV": {"Mn": -0.45}, "in_equilibrium_with": ["the phases into which the crystal would decompose, in its place", "solid AlSb from the Materials Project", "solid MnSb from the Materials Project", "solid MnAl from the Materials Project"]}, "unpaired_electrons": {"+2": 5, "+1": 4}, "capture_of_a_carrier": {"check_of_the_relaxation_energy": {"method": "r²SCAN+rVV10 in VASP, on its own structures, corrected for each cell's size", "in_the_first_supercell_at_one_k_point_eV": 0.17, "in_96_atoms_with_four_k_points_eV": 0.17}, "charge_before": 1, "captures": "hole", "zero_phonon_line_eV": 0.75, "relaxation_energy_eV": 0.17, "mean_phonon_energy_meV": 34, "huang_rhys_factor": 5.0, "classical_barrier_to_nonradiative_capture_eV": 0.5, "emission_peak_if_radiative_eV": 0.58, "emission_width_at_300_K_eV": 0.24}}, "bader_charges": {"method": "Bader's partition of r²SCAN+rVV10's density in our DFT code, on VASP's structures and spins, in units of e. They are usually much smaller than formal charges.", "by_the_cell's_charge": {"+2": {"guest": 0.86, "nearest_neighbours": [{"element": "Al", "count": 4, "mean_charge": 1.93, "in_the_perfect_crystal": 1.99}, {"element": "Sb", "count": 4, "mean_charge": -1.81, "in_the_perfect_crystal": -1.91}, {"element": "As", "count": 2, "mean_charge": -1.99, "in_the_perfect_crystal": -2.06}]}, "+1": {"guest": 0.51, "nearest_neighbours": [{"element": "Al", "count": 4, "mean_charge": 1.93, "in_the_perfect_crystal": 1.99}, {"element": "Sb", "count": 4, "mean_charge": -1.84, "in_the_perfect_crystal": -1.91}, {"element": "As", "count": 2, "mean_charge": -2.02, "in_the_perfect_crystal": -2.06}]}}}, "second_code": {"method": "Our DFT code repeated the stable states in r²SCAN+rVV10 as single points on VASP's structures and spins, with its own PAW files and its own energies of the elements. It then searched each for a lower electronic state, with the spin free and the atoms held. The structures, the band edges, any change in a larger supercell and any hydrogen-like estimate are taken from the first calculation, so those aren't checked.", "levels_above_valence_band": {"(+2/+1)": {"VASP_eV": 0.75, "dft_eV": 0.75, "difference_as_percent_of_the_gap": 0.2}}, "formation_energy_from_the_elements_in_mid_gap": {"VASP_eV": 1.23, "dft_eV": 1.21, "difference_as_percent": -2.0}, "search_by_charge": {"+2": "It found no state more than 0.05 eV lower.", "+1": "It found no state more than 0.05 eV lower."}}}, "HSE06": {"method": {"name": "HSE06 supercell at one k-point, with the atoms relaxed from where r²SCAN+rVV10 left them after a search in PBEsol, and corrected for its size, with r²SCAN+rVV10's changes of energy in a larger supercell of 96 atoms at four k-points", "program": "Our DFT code, after the semilocal runs in VASP 6.6.1, with our own scripts for the search, the relaxations and the size correction", "known_error": "As it's run here, against 9 measured levels of interstitials (all in Si or Ge), this method was 0.13 eV off on average, or 12% of the gap (28% at worst), where guessing mid-gap is 26% off. Any that it didn't find in the gap (2) count as at its edge. That missed our pass mark, since it lacked over a fifth of the levels. It gave no value for 1 more. The tests of the method as it's run here weren't blind: the calculation, and our rules for which values count, were refined after results on those cases had been seen, though nothing was fitted to them."}, "values": {"host_band_gap_eV": 1.34, "stable_charges": [2, 1, 0], "further_charges_may_be_stable": true, "transition_levels": [{"charges": "+2/+1", "above_valence_band_eV": 0.85, "below_conduction_band_eV": 0.49}, {"charges": "+1/0", "above_valence_band_eV": null, "below_conduction_band_eV": null}], "capture_of_a_carrier": {"check_of_the_relaxation_energy": {"method": "r²SCAN+rVV10 in VASP, on its own structures, corrected for each cell's size", "in_the_first_supercell_at_one_k_point_eV": 0.17, "in_96_atoms_with_four_k_points_eV": 0.17}, "charge_before": 1, "captures": "hole", "zero_phonon_line_eV": 0.85, "relaxation_energy_eV": 0.19, "mean_phonon_energy_meV": 35, "huang_rhys_factor": 5.5, "classical_barrier_to_nonradiative_capture_eV": 0.57, "emission_peak_if_radiative_eV": 0.66, "emission_width_at_300_K_eV": 0.25}}}, "DD-RSH-CAM": {"method": {"name": "DD-RSH-CAM supercell at one k-point, with the atoms relaxed from where r²SCAN+rVV10 left them after a search in PBEsol, and also from where the other hybrid did, and corrected for its size, with r²SCAN+rVV10's changes of energy in a larger supercell of 96 atoms at four k-points", "program": "Our DFT code, after the semilocal runs in VASP 6.6.1, with our own scripts for the search, the relaxations and the size correction", "known_error": "As it's run here, against 9 measured levels of interstitials (all in Si or Ge), this method was 0.23 eV off on average, or 20% of the gap (54% at worst), and mostly too high, where guessing mid-gap is 26% off. Any that it didn't find in the gap (2) count as at its edge. That missed our pass mark, since it lacked over a fifth of the levels. It gave no value for 1 more. The tests of the method as it's run here weren't blind: the calculation, and our rules for which values count, were refined after results on those cases had been seen, though nothing was fitted to them."}, "values": {"host_band_gap_eV": 1.42, "stable_charges": [2, 1, 0], "further_charges_may_be_stable": true, "transition_levels": [{"charges": "+2/+1", "above_valence_band_eV": 0.93, "below_conduction_band_eV": 0.49, "doubt": "One of its states may have a widely spread carrier, so it is less sure"}, {"charges": "+1/0", "above_valence_band_eV": null, "below_conduction_band_eV": null}]}}}, "formation_energy_from_the_elements_in_mid_gap": {"about": "The guest comes from its element at 0 K, and any atom that it replaces returns to its own, so no compound limits their chemical potentials. The Fermi level is in the middle of HSE06's gap, and each method has its own lowest charge there. The elements have r²SCAN's structures and magnetic orders in each method, but for weak moments and moves worth under 0.05 eV, and any change that r²SCAN found in a larger supercell is added in each. Unless it's noted otherwise, the r²SCAN and rev-vdW-DF2 values are VASP's, shifted by our DFT code's difference from it on single points in r²SCAN. The HSE06 value comes from the same code and supercells as its levels, with no dispersion forces. The rev-vdW-DF2 value comes from single points in VASP on r²SCAN's structures and spins, at each charge within 0.5 eV of the lowest in r²SCAN. HSE06's and rev-vdW-DF2's formation energies haven't been checked against measurements. The charge in mid-gap is +2 in r²SCAN+rVV10, +2 in HSE06, +1 in rev-vdW-DF2. HSE06's value rests on elemental Mn, and a hybrid is poorly suited to a magnetic metal.", "r²SCAN+rVV10": {"program": "VASP, shifted towards our DFT code", "charge": 2, "energy_eV": 1.21}, "HSE06": {"program": "our DFT code", "charge": 2, "energy_eV": 0.74, "by_charge_with_fermi_level_at_valence_band_top_eV": {"+2": -0.6, "+1": 0.26}}, "rev-vdW-DF2": {"program": "VASP, shifted towards our DFT code", "charge": 1, "energy_eV": 1.69}, "agreement": {"on_the_sign": "they agree", "spread_eV": 0.95, "spread_as_percent_of_the_mean_size": 78}}, "explaining_quantities": {"about": "These are for the first supercell, and the charges that came out stable, except those whose energy is only an estimate. Each functional relaxes from the last one's structure, and stops once it's predicted to gain under 8 meV more (16 in r²SCAN, after its first step), so distances may be a few hundredths of an Å off its own minimum, or still the last one's. One k-point can split bonds that should be equal, by as much as 6% for a soft centre in a narrow gap, and so a splitting of that size doesn't show a real distortion. A guest's move off its site may be false too. Orbitals are Kohn–Sham ones at the supercell's one k-point, which misses the band edges, and count from that functional's own valence-band top with no correction for the cell's charge, so they aren't transition levels. The nearest atoms needn't all be bonded.", "host_band_edges_on_r²SCAN+rVV10's_structure_with_the_mean_potentials_aligned": {"r²SCAN+rVV10": {"valence_band_top_eV": 0.0, "conduction_band_bottom_eV": 1.02}, "HSE06": {"valence_band_top_eV": -0.25, "conduction_band_bottom_eV": 1.08}}, "host_static_permittivity_in_r²SCAN_principal_values": [11.1, 11.1, 11.2], "r²SCAN+rVV10": {"moments_and_shares": "within VASP's atomic spheres", "by_charge": {"+2": {"nearest_atoms_Å": {"Al": [2.78, 2.78, 2.78, 2.79], "As": [2.91, 2.95], "Sb": [2.94, 2.94, 2.96, 2.97]}, "largest_move_of_a_host_atom_Å": 0.16, "the_cell's_moment_μB": 5, "moment_on_the_guest_μB": 4.22, "highest_filled_orbital": {"eV": -0.32, "percent_on_the_guest": 11}, "lowest_empty_orbital": {"eV": 0.94, "percent_on_the_guest": 80}}, "+1": {"nearest_atoms_Å": {"Al": [2.64, 2.65], "As": [2.9, 3.06], "Sb": [2.94, 2.95, 2.95, 2.96]}, "largest_move_of_a_host_atom_Å": 0.1, "the_cell's_moment_μB": 4, "moment_on_the_guest_μB": 3.67, "highest_filled_orbital": {"eV": 0.85, "percent_on_the_guest": 80}, "lowest_empty_orbital": {"eV": 1.25, "percent_on_the_guest": 36}}}}, "HSE06": {"moments_and_shares": "Hirshfeld's and Voronoi's, in our DFT code", "by_charge": {"+2": {"nearest_atoms_Å": {"Al": [2.79, 2.79, 2.79], "As": [2.9, 2.94], "Sb": [2.94, 2.94, 2.96, 2.96]}, "largest_move_of_a_host_atom_Å": 0.18, "the_cell's_moment_μB": 5, "moment_on_the_guest_μB": 4.39, "highest_filled_orbital": {"eV": -0.39, "percent_on_the_guest": 3}, "lowest_empty_orbital": {"eV": 1.45, "percent_on_the_guest": 12}}, "+1": {"nearest_atoms_Å": {"Al": [2.65, 2.65, 2.81, 2.81], "As": [2.9, 3.05], "Sb": [2.94, 2.94, 2.95, 2.95]}, "largest_move_of_a_host_atom_Å": 0.12, "the_cell's_moment_μB": 4, "moment_on_the_guest_μB": 3.75, "highest_filled_orbital": {"eV": 0.73, "percent_on_the_guest": 58}, "lowest_empty_orbital": {"eV": 1.64, "percent_on_the_guest": 6}}}}, "DD-RSH-CAM": {"moments_and_shares": "Hirshfeld's and Voronoi's, in our DFT code", "by_charge": {"+2": {"nearest_atoms_Å": {"Al": [2.81], "As": [2.91, 2.94], "Sb": [2.96, 2.96, 2.97, 2.98]}, "largest_move_of_a_host_atom_Å": 0.19, "the_cell's_moment_μB": 5, "moment_on_the_guest_μB": 4.57, "highest_filled_orbital": {"eV": -0.42, "percent_on_the_guest": 1}, "lowest_empty_orbital": {"eV": 1.5, "percent_on_the_guest": 12}}, "+1": {"nearest_atoms_Å": {"Al": [2.81, 2.83, 2.83], "As": [2.87, 2.96], "Sb": [2.95, 2.96, 2.96, 2.97]}, "largest_move_of_a_host_atom_Å": 0.21, "the_cell's_moment_μB": 6, "moment_on_the_guest_μB": 4.7, "highest_filled_orbital": {"eV": 1.08, "percent_on_the_guest": 12}, "lowest_empty_orbital": {"eV": 1.68, "percent_on_the_guest": 6}}}}}, "structure": {"host": {"relaxed_in": "r²SCAN+rVV10", "relaxed_by": "our DFT code", "cell": {"a": 4.179, "c": 5.918}, "sites": [["Al", "2g", 0, 0.5, 0.2691], ["Sb", "1a", 0, 0, 0], ["As", "1c", 0.5, 0.5, 0.5]], "starting_structure": "an ordered model of a disordered alloy, made by putting other elements into a structure from the Materials Project or the Crystallography Open Database and relaxing it with the learned potential PET-OMat"}, "defect_in_r²SCAN+rVV10": {"supercell_vectors_Å": [[-4.179, -8.358, -5.918], [4.179, -8.358, 5.918], [-8.358, 4.179, 5.918]], "the_16_nearest_atoms_from_the_guest_by_charge_Å": {"+2": [["Al", 2.22, 0.0, 1.67], ["Al", -2.22, -0.01, 1.67], ["Al", 0.01, 2.2, -1.71], ["Al", -0.02, -2.21, -1.7], ["As", 0.0, -0.01, 2.91], ["Sb", 2.08, -2.09, -0.02], ["Sb", -2.08, 2.08, -0.01], ["As", 0.0, -0.01, -2.95], ["Sb", 2.1, 2.08, -0.03], ["Sb", -2.1, -2.1, -0.01], ["Al", -0.01, 2.11, 4.29], ["Al", 0.0, -2.12, 4.3], ["Al", -2.12, -0.01, -4.33], ["Al", 2.12, 0.0, -4.34], ["Al", 2.06, 4.19, 1.58], ["Al", 2.06, -4.19, 1.59]], "+1": [["Al", 2.13, -0.01, 1.56], ["Al", -2.13, 0.02, 1.57], ["Al", 0.0, -2.16, -1.79], ["Al", -0.01, 2.16, -1.78], ["As", 0.0, 0.01, 2.9], ["Sb", -2.08, -2.07, -0.12], ["Sb", 2.08, -2.08, -0.13], ["Sb", -2.08, 2.09, -0.12], ["Sb", 2.09, 2.08, -0.13], ["As", 0.0, 0.0, -3.06], ["Al", 0.01, -2.11, 4.23], ["Al", -0.01, 2.12, 4.23], ["Al", 2.07, -4.16, 1.48], ["Al", 2.07, 4.18, 1.47], ["Al", -2.08, -4.17, 1.5], ["Al", -2.06, 4.18, 1.49]]}}}, "notes": {"on all the methods": ["Charges from +3 to −3 were calculated, in a supercell of 48 atoms whose images lie 11.1 Å apart. There, at one mean-value k-point, away from Γ, VASP relaxed 120 defect structures with PBEsol, and then, with r²SCAN+rVV10, the best at each charge that the defect held. A relaxation stops, often at its first step in the second functional, once it is predicted to gain under 4 meV more in the first or 8 meV in the second (16 after its first step), and that gain is counted. One that runs out of steps may have up to 50 meV left. The size correction (after Kumagai and Oba) uses a static permittivity of 11.1 to 11.2 by axis. Of the structures in PBEsol, 64 began from random places, at charges of +2, +1 and 0. An earlier best structure at each such charge was also relaxed further in PBEsol, towards a tolerance of 0.2 meV. Where PBEsol left other forms near the best there, the lowest few were relaxed in r²SCAN+rVV10 too. Last, five in PBEsol began from the best structure of a nearby charge. That stage found no clearly lower state that is counted.", "Only its likeliest places and some random ones were calculated, so a lower one may have been missed.", "A guest that takes a host atom's site, and leaves that atom between the others, can count as this defect too, but the search often misses such forms. The values aren't compared with those of the two as separate defects, which may cost less.", "Only the nearest neighbours are listed, so longer bonds may be left out.", "Every value leaves out spin–orbit coupling, which in r²SCAN+rVV10 narrows the host's gap by 0.17 eV (17%).", "The host was relaxed with its symmetry kept. On a coarser k-mesh that both codes took, VASP's gap with the supercell's PAW files differs from our DFT code's in HSE06 by +0.025 eV (+1.9%), and in DD-RSH-CAM by +0.101 eV (+7.2%). The conduction-band bottom is set by our DFT code's gap, so depths below it from VASP's cells would change by as much against VASP's own.", "DD-RSH-CAM's share of exact exchange comes from the electronic permittivity in r²SCAN, and wasn't made self-consistent. Fitted to the screening in the random-phase approximation on r²SCAN's bands, its inverse range is 1.17 Å⁻¹.", "The search can still miss a lower structure. In 91 settled defects of a random sample, twelve further random starting structures at each charge that they held lowered the least energy at some Fermi level by over 0.1 eV in 11, in r²SCAN's first supercell. The median of those falls was 0.4 eV (17% of the gap), and the largest 1.9 eV. Counting unstable charges too, 27 of 424 states fell by over 0.1 eV. This record's search had one more round than was tested there, and how often that still misses a structure wasn't measured.", "To scale any error here, 0.1 eV is 7.5% of this crystal's gap in HSE06. The tests and other runs of ours that the methods' notes cite mostly used earlier builds of the programs."], "on r²SCAN+rVV10": ["At a charge of −1, HSE06's search found another spin lower, by up to 0.37 eV. That may not have been run or counted in r²SCAN, so its energy there may be too high, and a level wrong or missing.", "Aligned by the mean electrostatic potential, HSE06's valence-band top lies 0.25 eV below r²SCAN+rVV10's, and its conduction-band bottom 0.06 eV above r²SCAN+rVV10's, whose gap is 1.02 eV with the supercell's settings. Unless it is said below, a deep level stays put while those edges move, so its depth changes by that edge's shift.", "With r²SCAN+rVV10, VASP also relaxed the states that are stable or nearly so in a larger supercell, of 96 atoms whose images lie 14.5 Å apart, and corrected them likewise. That changed their energies by −0.05 eV at +2, −0.02 eV at +1 and +0.15 eV at 0. In that cell they and the perfect crystal were last relaxed with four k-points in place of one, which by itself changed their energies by up to 0.02 eV, except that a state with a trapped or a widely spread carrier kept one, and takes that change from a state without it. The results include those changes, while the structures and the relaxation that follows a capture are the first cell's. Any other charge takes the change of the nearest one that was repeated. Counting from the valence-band top, the first cell alone gave (+2/+1) at 0.73 eV; (+1/0) not settled.", "The level (+1/0) isn't given: a further electron may well be held like the one before it, but this method can't show how deeply. It isn't known whether the defect can turn negative.", "At a charge of +2, with five unpaired electrons and 95% of the atoms' spin on one Mn, it has 4 Al at 2.78 Å, 2 As at 2.91 to 2.95 Å and 4 Sb at 2.94 to 2.97 Å. At a charge of +1, with four unpaired electrons and 97% of the atoms' spin on one Mn, it has 4 Al at 2.64 to 2.80 Å, 2 As at 2.90 to 3.06 Å and 4 Sb at 2.95 Å.", "These energies put the crystal 37 meV per atom above its competing phases of other formulas, so it is taken as level with them, which narrows the chemical potentials' range or fixes them. From its element at 0 K, whatever else that would form, it costs 0.45 eV less.", "At a charge of +1 the defect can capture a hole from the valence-band top, which frees 0.75 eV. The atoms then move, by 1.8 amu^½ Å in mass-weighted distance, and give 0.17 eV to phonons, so the emission peaks at 0.58 eV. Of that relaxation, 0.04 eV is the correction for the cell's size, mostly for the ions' polarisation beyond it. The motion and its forces are only those within the cell. By the forces that set off that motion, the phonons' mean energy is 34 meV, and so the Huang–Rhys factor is 5.0. That makes the band 0.18 eV wide at half its height in the cold, and 0.24 eV at 300 K. The two states' parabolas cross 0.50 eV up, which is the classical barrier to capture without light. Any error in HSE06's gap passes into these energies. Stiff modes rule the phonons' mean energy, so the Huang–Rhys factor is a lower bound. This isn't the light of a transition within Mn's own d or f shells, which wasn't calculated. In our tests of an earlier version of this method in GaN, emission peaks were 0.15 to 0.9 eV too low, or 4 to 26% of its gap.", "Where Mn has a partly filled d or f shell, its levels are less sure, since r²SCAN misplaces such a shell. At a charge of −1 a state with four unpaired electrons lay lowest in PBEsol, but had some of its charge in a band. So the one that was kept, with two unpaired electrons, may be an excited state, and that charge more stable than it seems.", "These further numbers aren't settled. By r²SCAN+rVV10's own states, at +3, +2, +1, 0, −1, −2 and −3, (+1/0) lies 0.25 eV inside the conduction band. A carrier in a wide orbital is counted from its band edge there, and moves with it from r²SCAN to HSE06. The energy of so spread an electron depends on the cell. At its one k-point, the perfect crystal's lowest empty level lies 0.46 eV above the conduction-band bottom.", "These numbers aren't settled, and are only for information. With the Fermi level at the valence-band top, the formation energy came out at 2.38 eV or less at a charge of 0. A bound isn't a run's energy, but that of the next charge with a weakly bound carrier added.", "With the Fermi level at the valence-band top, the formation energy is 4.54 eV at a charge of −1, 6.20 eV at −2 and 8.61 eV at −3. By these runs those charges are never stable, and in a larger cell the defect may not keep them.", "At a charge of +3, where it isn't stable, the last carriers may be the band's own, which only so small a cell holds near the defect. The size correction reaches 1.7 eV in the first supercell, so the energy at a charge of +3 is less sure.", "The chemical potentials rest on energies at 0 K in r²SCAN+rVV10, by our DFT code, of the elements, the host and any competing phases, each relaxed within its symmetry and searched for lower magnetic states in small cells. Those phases were picked from lists of known and predicted crystals by earlier calculations and learned potentials' estimates, so one may have been missed. Unmeasured cells that seem to be only the host with a little of the guest weren't counted."], "on HSE06": ["Our DFT code then relaxed the perfect cell and nine of the defect's structures in HSE06, on the same lattice but without dispersion forces. The perfect cell's atoms moved by up to 0.01 Å, which gained 0.01 eV, and the defect's structures were given the same moves beforehand. The valence-band top and the gap of 1.34 eV are HSE06's by our DFT code for the crystal's own cell, whose atoms were relaxed likewise, but on a k-mesh and with its symmetry kept. That widened the gap by 0.01 eV.", "At each structure's end our DFT code searched for a lower electronic state, with the net spin free. The atoms were held in that search, so it can miss a state that is lower only once they have moved. At a charge of −1 the state that counts is that search's, with four unpaired electrons, and lies 0.37 eV below the state with two unpaired electrons from which the search began, which is part of its gain on relaxing.", "With r²SCAN+rVV10, VASP also relaxed the states that are stable or nearly so in a larger supercell, of 96 atoms whose images lie 14.5 Å apart, and corrected them likewise. That changed their energies by −0.05 eV at +2, −0.02 eV at +1 and +0.15 eV at 0. In that cell they and the perfect crystal were last relaxed with four k-points in place of one, which by itself changed their energies by up to 0.02 eV, except that a state with a trapped or a widely spread carrier kept one, and takes that change from a state without it. HSE06 wasn't run in that cell, and its energies at those charges are given the same changes. Any other charge takes the change of the nearest one that was repeated.", "As the Fermi level rises through the gap, the defect's charge goes from +2 to +1, then 0. (+2/+1) lies 0.85 eV above the valence-band top and 0.49 eV below the conduction-band bottom. (+1/0) isn't settled: at a charge of 0, a further electron may well be held like the one before it, but this method can't show by how much. It isn't known whether the defect can turn negative.", "Counting from the valence-band top, the study from r²SCAN+rVV10's energies, in HSE06's gap of 1.33 eV on r²SCAN's structure, has (+2/+1) at 0.75 eV; (+1/0) not settled.", "At a charge of +2, with five unpaired electrons and 88% of the atoms' spin on one Mn, it has 4 Al at 2.79 Å, 2 As at 2.90 to 2.94 Å and 4 Sb at 2.95 Å. At a charge of +1, with four unpaired electrons and 93% of the atoms' spin on one Mn, it has 4 Al at 2.65 to 2.81 Å, 2 As at 2.90 to 3.05 Å and 4 Sb at 2.95 Å.", "In HSE06 some of the charge is in a band at a charge of +3 and −3, so those are left out.", "The defect's own relaxation in HSE06 gained 0.01 eV at +2, 0.01 eV at +1, 0.02 eV at 0, 0.40 eV at −1 and 0.03 eV at −2.", "At a charge of +1 the defect can capture a hole from the valence-band top, which frees 0.85 eV. The atoms then move, by 1.9 amu^½ Å in mass-weighted distance, and give 0.19 eV to phonons, so the emission peaks at 0.66 eV. Of that relaxation, 0.04 eV is the correction for the cell's size, mostly for the ions' polarisation beyond it. The motion and its forces are only those within the cell. By the forces that set off that motion, the phonons' mean energy is 35 meV, and so the Huang–Rhys factor is 5.5. That makes the band 0.19 eV wide at half its height in the cold, and 0.25 eV at 300 K. The two states' parabolas cross 0.57 eV up, which is the classical barrier to capture without light. Any error in HSE06's gap passes into these energies. Stiff modes rule the phonons' mean energy, so the Huang–Rhys factor is a lower bound. This isn't the light of a transition within Mn's own d or f shells, which wasn't calculated. This hybrid's light, as it's calculated here, wasn't checked against measurement.", "Where Mn has a partly filled d or f shell, its levels are less sure, since its starting structures and spins come from semilocal functionals, and a hybrid too can misplace such a shell.", "These further numbers aren't settled. By HSE06's own states, at +3, +2, +1, 0, −1, −2 and −3, (+1/0) lies 0.24 eV inside the conduction band. The energy of so spread an electron depends on the cell. At its one k-point, the perfect crystal's lowest empty level lies 0.49 eV above the conduction-band bottom, and the electron gains up to 0.11 eV by exchange with itself."], "on DD-RSH-CAM": ["Our DFT code then relaxed the perfect cell and ten of the defect's structures in DD-RSH-CAM, on the same lattice but without dispersion forces. The perfect cell's atoms moved by up to 0.01 Å, which gained 0.00 eV, and the defect's structures were given the same moves beforehand. The valence-band top and the gap of 1.42 eV are DD-RSH-CAM's by our DFT code for the crystal's own cell, whose atoms were relaxed likewise, but on a k-mesh and with its symmetry kept. That widened the gap by 0.01 eV. DD-RSH-CAM's share of exact exchange falls from 100% at short range to 11% at long range, which is the inverse of the crystal's electronic permittivity, and is half way between at 0.4 Å.", "At each structure's end our DFT code searched for a lower electronic state, with the net spin free. The atoms were held in that search, so it can miss a state that is lower only once they have moved. At a charge of +1 the state that counts is that search's, with six unpaired electrons, and lies 0.12 eV below the state with four unpaired electrons from which the search began, which is part of its gain on relaxing. At a charge of 0 the state that counts is that search's, with five unpaired electrons, and lies 0.48 eV below the state with three unpaired electrons from which the search began, which is part of its gain on relaxing. At a charge of −1 the state that counts is that search's, with four unpaired electrons, and lies 0.60 eV below the state with two unpaired electrons from which the search began, which is part of its gain on relaxing.", "At a charge of +1 the defect was also relaxed from the structure and spin that it has in HSE06, which gave no clearly lower state that it holds tightly.", "With r²SCAN+rVV10, VASP also relaxed the states that are stable or nearly so in a larger supercell, of 96 atoms whose images lie 14.5 Å apart, and corrected them likewise. That changed their energies by −0.05 eV at +2, −0.02 eV at +1 and +0.15 eV at 0. In that cell they and the perfect crystal were last relaxed with four k-points in place of one, which by itself changed their energies by up to 0.02 eV, except that a state with a trapped or a widely spread carrier kept one, and takes that change from a state without it. DD-RSH-CAM wasn't run in that cell, and its energies at those charges are given the same changes. Any other charge takes the change of the nearest one that was repeated.", "As the Fermi level rises through the gap, the defect's charge goes from +2 to +1, then 0. (+2/+1) lies 0.93 eV above the valence-band top and 0.49 eV below the conduction-band bottom. (+1/0) isn't settled: at a charge of 0, a further electron may well be held like the one before it, but this method can't show by how much. It isn't known whether the defect can turn negative.", "Counting from the valence-band top, the study from r²SCAN+rVV10's energies, in HSE06's gap of 1.3 eV, has (+2/+1) at 0.75 eV; (+1/0) not settled. That puts (+2/+1) 0.58 eV below HSE06's conduction-band bottom.", "At a charge of +2, with five unpaired electrons and 91% of the atoms' spin on one Mn, it has 4 Al at 2.80 Å, 2 As at 2.91 to 2.94 Å and 4 Sb at 2.97 Å. At a charge of +1, with six unpaired electrons and 78% of the atoms' spin on one Mn, it has 4 Al at 2.80 to 2.83 Å, 2 As at 2.87 to 2.96 Å and 4 Sb at 2.96 Å.", "In DD-RSH-CAM some of the charge is in a band at a charge of +3 and −3, so those are left out.", "The defect's own relaxation in DD-RSH-CAM gained 0.02 eV at +2, 0.34 eV at +1, 0.60 eV at 0, 0.83 eV at −1 and 0.34 eV at −2. At a charge of +1 a carrier has a wide orbital, which in so small a cell gains up to 0.18 eV too much by exchange with itself, so it may be bound that much less.", "The following capture's numbers are only for information, and aren't settled, since a carrier has a wide orbital, which so small a cell confines. At a charge of +1 the defect can capture a hole from the valence-band top, which frees 0.93 eV. The atoms then move, by 1.2 amu^½ Å in mass-weighted distance, and give 0.07 eV to phonons, so the emission peaks at 0.87 eV. Of that relaxation, 0.03 eV is the correction for the cell's size, mostly for the ions' polarisation beyond it. The motion and its forces are only those within the cell. They relax too little within the cell for the phonons' energy to be told from noise, but by a classical estimate the band is 0.14 eV wide at half its height at 300 K. As it came, that energy is 29 meV, for a Huang–Rhys factor of 2.3, which is only for information. The two states' parabolas cross 2.8 eV up, which is the classical barrier to capture without light. Any error in DD-RSH-CAM's gap passes into these energies.", "Where Mn has a partly filled d or f shell, its levels are less sure, since its starting structures and spins come from semilocal functionals, and a hybrid too can misplace such a shell.", "These further numbers aren't settled. Another state at a charge of −1 isn't counted, since a carrier is held only weakly or loosely, and a distortion that wasn't calculated might trap it. If it is counted, then by DD-RSH-CAM's own states, at +3, +2, +1, 0, −1, −2 and −3, (+1/0) lies 0.11 eV inside the conduction band, and the uncounted state at a charge of −1 misses being stable by 0.67 eV. The energy of so spread an electron depends on the cell. At its one k-point, the perfect crystal's lowest empty level lies 0.47 eV above the conduction-band bottom, and the electron gains up to 0.18 eV by exchange with itself."]}, "run_times": ["HSE06 single point, with a search for lower states, in our DFT code, 2 runs (48 to 49 atoms): 197 to 243 s each on 8 vCPUs (Intel Xeon).", "HSE06 relaxation, with a search for lower states, in our DFT code, 10 runs (48 to 49 atoms): 181 to 1,707 s each on 8 vCPUs (AMD EPYC, Intel Xeon).", "HSE06 band edges of the host in our DFT code, 2 runs (4 atoms): 6 s each on 16 vCPUs (AMD EPYC).", "HSE06 relaxation of the host's own cell in our DFT code (4 atoms): 9 s on 8 vCPUs (AMD EPYC).", "DD-RSH-CAM single point, with a search for lower states, in our DFT code, 2 runs (48 to 49 atoms): 216 to 254 s each on 8 vCPUs (AMD EPYC, Intel Xeon).", "DD-RSH-CAM relaxation, with a search for lower states, in our DFT code, 12 runs (48 to 49 atoms): 280 to 2,059 s each on 8 vCPUs (AMD EPYC, Intel Xeon).", "DD-RSH-CAM band edges of the host in our DFT code, 2 runs (4 atoms): 7 s each on 16 vCPUs (AMD EPYC).", "DD-RSH-CAM relaxation of the host's own cell in our DFT code (4 atoms): 16 s on 8 vCPUs (Intel Xeon).", "HSE06 single point of a reference in our DFT code (29 atoms): 716 s on 8 vCPUs (AMD EPYC).", "r²SCAN+rVV10 single point, with a search for lower states, in our DFT code, 3 runs (48 to 49 atoms): 50 to 261 s each on 8 vCPUs (AMD EPYC, Intel Xeon).", "r²SCAN+rVV10 single point of a reference in our DFT code (29 atoms): 79 s on 8 vCPUs (AMD EPYC)."]}